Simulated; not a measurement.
{"formula": "GaAlAs2", "space_group": "P-4m2", "property": "a dopant's or impurity's charge states, levels and formation energy", "of": {"defect": "H on As's site"}, "series": ["Guests on As's site in GaAlAs2 (P-4m2)", "H on As's site in different crystals"], "results": {"r²SCAN": {"method": {"name": "r²SCAN supercell at one k-point, searched from several starting structures in PBEsol, corrected for its size, and set against HSE06's band edges, with the energies of the states that are stable or nearly so from a larger supercell of 96 atoms at four k-points", "program": "VASP 6.6.1 for the supercells and the alignment of the band edges, and our DFT code for the host's permittivities, gap in HSE06 and competing phases, with our own scripts for the search, the relaxations and the size correction", "known_error": "As it's run here, against 16 measured levels of s and p elements on a site (12 in Si or Ge), this method was 0.09 eV off on average, or 7% of the gap (34% at worst), where guessing mid-gap is 31% off. That passed our mark. It gave no value for 2 more. The tests of the method as it's run here weren't blind: the calculation, and our rules for which values count, were refined after results on those cases had been seen, though nothing was fitted to them. Formation energies were checked only for 8 interstitial 3d metals in Si, and were 0.43 eV (16%) from measured ones on average, and mostly too low.", "formation_energies": "They are VASP's, all shifted by under 0.01 eV, which is our DFT code's difference from it on single points at a charge of 0, each with its own elements. That is because VASP's PAW files here are lighter."}, "values": {"host_band_gap_in_HSE06_eV": 1.85, "stable_charges": [2, 0, -2], "further_charges_may_be_stable": true, "transition_levels": [{"charges": "+2/0", "above_valence_band_eV": 0.67, "below_conduction_band_eV": 1.18}, {"charges": "0/-2", "above_valence_band_eV": 1.32, "below_conduction_band_eV": 0.53}], "formation_energy_with_fermi_level_at_valence_band_top_eV": {"+2": 1.88, "+1": 2.67, "0": 3.22, "-1": 4.57, "-2": 5.86, "-3": 8.28}, "formation_energy_with_fermi_level_in_mid_gap_eV": 3.22, "growth_for_these_energies": {"favours_the_defect": "most", "chemical_potentials_from_elements_at_0_K_eV": {"H": -0.71, "As": -0.9}, "in_equilibrium_with": ["elemental Ga", "H₂ gas at 1000 K and 1 bar", "solid GaAs from the Materials Project"]}, "capture_of_a_carrier": {"check_of_the_relaxation_energy": {"method": "r²SCAN in VASP, on its own structures, corrected for each cell's size", "in_the_first_supercell_at_one_k_point_eV": 0.39, "in_96_atoms_with_four_k_points_eV": 0.44}, "charge_before": 2, "captures": "electron", "zero_phonon_line_eV": 1.06, "relaxation_energy_eV": 0.39, "mean_phonon_energy_meV": 29, "huang_rhys_factor": 13.6, "classical_barrier_to_nonradiative_capture_eV": 0.29, "emission_peak_if_radiative_eV": 0.67, "emission_width_at_300_K_eV": 0.35}}, "bader_charges": {"method": "Bader's partition of r²SCAN's density in our DFT code, on VASP's structures and spins, in units of e. They are usually much smaller than formal charges.", "by_the_cell's_charge": {"+2": {"guest": -0.8, "atom_that_it_replaces": -1.45, "nearest_neighbours": [{"element": "Al", "count": 2, "mean_charge": 2.09, "in_the_perfect_crystal": 2.11}]}, "0": {"guest": -0.83, "atom_that_it_replaces": -1.45, "nearest_neighbours": [{"element": "Al", "count": 2, "mean_charge": 2.09, "in_the_perfect_crystal": 2.11}]}, "−2": {"guest": -0.85, "atom_that_it_replaces": -1.45, "nearest_neighbours": [{"element": "Al", "count": 2, "mean_charge": 2.0, "in_the_perfect_crystal": 2.11}]}}}, "second_code": {"method": "Our DFT code repeated the stable states in r²SCAN as single points on VASP's structures and spins, with its own PAW files and its own energies of the elements. It then searched each for a lower electronic state, with the spin free and the atoms held. The structures, the band edges, any change in a larger supercell and any hydrogen-like estimate are taken from the first calculation, so those aren't checked.", "levels_above_valence_band": {"(+2/0)": {"VASP_eV": 0.67, "dft_eV": 0.68, "difference_as_percent_of_the_gap": 0.7}, "(0/−2)": {"VASP_eV": 1.32, "dft_eV": 1.31, "difference_as_percent_of_the_gap": -0.2}}, "formation_energy_from_the_elements_in_mid_gap": {"VASP_eV": 3.41, "dft_eV": 3.41, "difference_as_percent": 0.1}, "search_by_charge": {"+2": "It found no state more than 0.05 eV lower.", "0": "It found no state more than 0.05 eV lower.", "−2": "It found no state more than 0.05 eV lower."}}, "g0w0": {"method": "Our DFT code ran G₀W₀ from r²SCAN, without spin–orbit coupling, on the host's own cell, with a k-mesh of 4×4×3, and on the defect's closed shells, with the supercell's 48 sites and one k-point. A closed shell's quasiparticle gives the level with the atoms held, and our own code corrects that for the cell's size, taking its charge as a point. VASP's energy of the relaxation that follows is added where an electron leaves, and subtracted where one arrives. A level that takes several electrons at once is the mean of its steps. These levels weren't converged in the cell's size or checked against measurements, and a d or f level can depend strongly on the functional from which G₀W₀ starts.", "host's_gap_eV": 2.04, "levels": {"(+2/0)": {"r²SCAN's_level_as_percent_of_HSE06's_gap": 36, "G₀W₀'s_level_above_its_valence_band_eV": 0.77, "as_percent_of_its_gap": 38, "steps": [{"from_charge": 2, "to_charge": 1, "G₀W₀'s_level_with_the_atoms_held_eV": 1.29, "r²SCAN's_relaxation_energy_eV": 0.39, "change_in_a_larger_supercell_eV": 0.04}, {"from_charge": 0, "to_charge": 1, "G₀W₀'s_level_with_the_atoms_held_eV": -0.05, "r²SCAN's_relaxation_energy_eV": 0.64, "change_in_a_larger_supercell_eV": 0.01}]}, "(0/−2)": {"r²SCAN's_level_as_percent_of_HSE06's_gap": 71, "G₀W₀'s_level_above_its_valence_band_eV": 1.48, "as_percent_of_its_gap": 73, "steps": [{"from_charge": 0, "to_charge": -1, "G₀W₀'s_level_with_the_atoms_held_eV": 2.07, "r²SCAN's_relaxation_energy_eV": 0.43, "change_in_a_larger_supercell_eV": -0.1}, {"from_charge": -2, "to_charge": -1, "G₀W₀'s_level_with_the_atoms_held_eV": 1.38, "r²SCAN's_relaxation_energy_eV": 0.21, "change_in_a_larger_supercell_eV": -0.16}]}}}}, "HSE06": {"method": {"name": "HSE06 supercell at one k-point, with the atoms relaxed from where r²SCAN left them after a search in PBEsol, and corrected for its size, with r²SCAN's changes of energy in a larger supercell of 96 atoms at four k-points", "program": "Our DFT code, after the semilocal runs in VASP 6.6.1, with our own scripts for the search, the relaxations and the size correction", "known_error": "As it's run here, against 18 measured levels of s and p elements on a site (13 in Si or Ge), this method was 0.08 eV off on average, or 9% of the gap (36% at worst), and mostly too high, where guessing mid-gap is 32% off. That passed our mark. The tests of the method as it's run here weren't blind: the calculation, and our rules for which values count, were refined after results on those cases had been seen, though nothing was fitted to them."}, "values": {"host_band_gap_eV": 1.85, "stable_charges": [2, 0, -2], "further_charges_may_be_stable": true, "transition_levels": [{"charges": "+2/0", "above_valence_band_eV": 0.71, "below_conduction_band_eV": 1.13}, {"charges": "0/-2", "above_valence_band_eV": 1.35, "below_conduction_band_eV": 0.5}]}, "second_code": {"method": "For a random sample, VASP repeated this study in HSE06 with its own PAW files, from the same structures of r²SCAN's, which it relaxed. It shares the host's gap, the step from the supercell's k-point to the valence-band top, the permittivity and r²SCAN's changes in a larger supercell. It tried only the spins that r²SCAN had, and made no search for a lower state.", "levels_above_valence_band": {"(+2/0)": {"dft_eV": 0.71, "VASP_eV": 0.73, "difference_as_percent_of_the_gap": 0.7}, "(0/−2)": {"dft_eV": 1.35, "VASP_eV": 1.38, "difference_as_percent_of_the_gap": 1.4}}, "formation_energy_from_the_elements_in_mid_gap": {"dft_eV": 3.41, "VASP_eV": 3.45, "difference_as_percent": 1.2}}}, "DD-RSH-CAM": {"method": {"name": "DD-RSH-CAM supercell at one k-point, with the atoms relaxed from where r²SCAN left them after a search in PBEsol, and corrected for its size, with r²SCAN's changes of energy in a larger supercell of 96 atoms at four k-points", "program": "Our DFT code, after the semilocal runs in VASP 6.6.1, with our own scripts for the search, the relaxations and the size correction", "known_error": "As it's run here, against 16 measured levels of s and p elements on a site (13 in Si or Ge), this method was 0.10 eV off on average, or 10% of the gap (42% at worst), and mostly too high, where guessing mid-gap is 31% off. That passed our mark. It gave no value for 2 more. The tests of the method as it's run here weren't blind: the calculation, and our rules for which values count, were refined after results on those cases had been seen, though nothing was fitted to them."}, "values": {"host_band_gap_eV": 2.01, "stable_charges": [2, 0, -2], "further_charges_may_be_stable": true, "transition_levels": [{"charges": "+2/0", "above_valence_band_eV": 0.7, "below_conduction_band_eV": 1.31}, {"charges": "0/-2", "above_valence_band_eV": 1.44, "below_conduction_band_eV": 0.57}]}, "second_code": {"method": "For a random sample, VASP repeated this study in DD-RSH-CAM with its own PAW files, from the same structures of r²SCAN's, which it relaxed. It shares the host's gap, the step from the supercell's k-point to the valence-band top, the permittivity and r²SCAN's changes in a larger supercell. It tried only the spins that r²SCAN had, and made no search for a lower state."}}}, "formation_energy_from_the_elements_in_mid_gap": {"about": "The guest comes from its element at 0 K, and any atom that it replaces returns to its own, so no compound limits their chemical potentials. The Fermi level is in the middle of HSE06's gap, and each method has its own lowest charge there. The elements have r²SCAN's structures and magnetic orders in each method, but for weak moments and moves worth under 0.05 eV, and any change that r²SCAN found in a larger supercell is added in each. Unless it's noted otherwise, the r²SCAN and rev-vdW-DF2 values are VASP's, shifted by our DFT code's difference from it on single points in r²SCAN. The HSE06 value comes from the same code and supercells as its levels, with no dispersion forces. The rev-vdW-DF2 value comes from single points in VASP on r²SCAN's structures and spins, at each charge within 0.5 eV of the lowest in r²SCAN. HSE06's and rev-vdW-DF2's formation energies haven't been checked against measurements.", "r²SCAN": {"program": "VASP, shifted towards our DFT code", "charge": 0, "energy_eV": 3.41}, "HSE06": {"program": "our DFT code", "charge": 0, "energy_eV": 3.41, "by_charge_with_fermi_level_at_valence_band_top_eV": {"+2": 1.99, "0": 3.41, "−2": 6.11}}, "rev-vdW-DF2": {"program": "VASP, shifted towards our DFT code", "charge": 0, "energy_eV": 2.78}, "agreement": {"on_the_sign": "they agree", "spread_eV": 0.63, "spread_as_percent_of_the_mean_size": 20}}, "explaining_quantities": {"about": "These are for the first supercell, and the charges that came out stable, except those whose energy is only an estimate. Each functional relaxes from the last one's structure, and stops once it's predicted to gain under 8 meV more (16 in r²SCAN, after its first step), so distances may be a few hundredths of an Å off its own minimum, or still the last one's. One k-point can split bonds that should be equal, by as much as 6% for a soft centre in a narrow gap, and so a splitting of that size doesn't show a real distortion. A guest's move off its site may be false too. Orbitals are Kohn–Sham ones at the supercell's one k-point, which misses the band edges, and count from that functional's own valence-band top with no correction for the cell's charge, so they aren't transition levels. The nearest atoms needn't all be bonded.", "host_band_edges_on_r²SCAN's_structure_with_the_mean_potentials_aligned": {"r²SCAN": {"valence_band_top_eV": 0.0, "conduction_band_bottom_eV": 1.45}, "HSE06": {"valence_band_top_eV": -0.2, "conduction_band_bottom_eV": 1.65}}, "host_static_permittivity_in_r²SCAN_principal_values": [11.8, 11.8, 11.8], "r²SCAN": {"moments_and_shares": "within VASP's atomic spheres", "nearest_atoms_of_the_replaced_atom_Å": {"Al": [2.46, 2.45], "Ga": [2.46, 2.46]}, "by_charge": {"+2": {"no_atom_moved_in_this_functional": true, "nearest_atoms_Å": {"Al": [1.89, 1.9], "As": [3.42, 3.42]}, "guest_off_its_site_Å": 0.91, "largest_move_of_a_host_atom_Å": 0.55, "the_cell's_moment_μB": 0, "highest_filled_orbital": {"eV": -0.32, "percent_on_the_guest": 0}, "lowest_empty_orbital": {"eV": 1.32, "percent_on_the_guest": 1}}, "0": {"nearest_atoms_Å": {"Al": [1.83, 1.84], "Ga": [3.22, 3.23]}, "guest_off_its_site_Å": 1.33, "largest_move_of_a_host_atom_Å": 0.49, "the_cell's_moment_μB": 0, "highest_filled_orbital": {"eV": -0.13, "percent_on_the_guest": 2}, "lowest_empty_orbital": {"eV": 1.55, "percent_on_the_guest": 0}}, "-2": {"nearest_atoms_Å": {"Al": [1.62, 1.83], "Ga": [2.99, 3.02]}, "guest_off_its_site_Å": 1.28, "largest_move_of_a_host_atom_Å": 1.06, "the_cell's_moment_μB": 0, "highest_filled_orbital": {"eV": 0.74, "percent_on_the_guest": 0}, "lowest_empty_orbital": {"eV": 1.82, "percent_on_the_guest": 0}}}}, "HSE06": {"moments_and_shares": "Hirshfeld's and Voronoi's, in our DFT code", "nearest_atoms_of_the_replaced_atom_Å": {"Al": [2.46, 2.45], "Ga": [2.46, 2.46]}, "by_charge": {"+2": {"nearest_atoms_Å": {"Al": [1.91, 1.92], "As": [3.41, 3.42]}, "guest_off_its_site_Å": 0.92, "largest_move_of_a_host_atom_Å": 0.57, "the_cell's_moment_μB": 0, "highest_filled_orbital": {"percent_on_the_guest": 0}, "lowest_empty_orbital": {"eV": 1.76, "percent_on_the_guest": 7}}, "0": {"nearest_atoms_Å": {"Al": [1.82, 1.83], "Ga": [3.2, 3.21]}, "guest_off_its_site_Å": 1.34, "largest_move_of_a_host_atom_Å": 0.51, "the_cell's_moment_μB": 0, "highest_filled_orbital": {"eV": -0.2, "percent_on_the_guest": 4}, "lowest_empty_orbital": {"eV": 1.87, "percent_on_the_guest": 8}}, "-2": {"nearest_atoms_Å": {"Al": [1.64, 1.82], "Ga": [2.97, 3.02]}, "guest_off_its_site_Å": 1.27, "largest_move_of_a_host_atom_Å": 1.08, "the_cell's_moment_μB": 0, "highest_filled_orbital": {"eV": 0.73, "percent_on_the_guest": 2}, "lowest_empty_orbital": {"eV": 2.15, "percent_on_the_guest": 6}}}}, "DD-RSH-CAM": {"moments_and_shares": "Hirshfeld's and Voronoi's, in our DFT code", "nearest_atoms_of_the_replaced_atom_Å": {"Al": [2.45, 2.45], "Ga": [2.46, 2.46]}, "by_charge": {"+2": {"no_atom_moved_in_this_functional": true, "nearest_atoms_Å": {"Al": [1.89, 1.9], "As": [3.41, 3.42]}, "guest_off_its_site_Å": 0.91, "largest_move_of_a_host_atom_Å": 0.55, "the_cell's_moment_μB": 0, "highest_filled_orbital": {"eV": -0.35, "percent_on_the_guest": 0}, "lowest_empty_orbital": {"eV": 1.8, "percent_on_the_guest": 8}}, "0": {"nearest_atoms_Å": {"Al": [1.82, 1.82], "Ga": [3.19, 3.21]}, "guest_off_its_site_Å": 1.32, "largest_move_of_a_host_atom_Å": 0.51, "the_cell's_moment_μB": 0, "highest_filled_orbital": {"eV": -0.16, "percent_on_the_guest": 4}, "lowest_empty_orbital": {"eV": 1.98, "percent_on_the_guest": 10}}, "-2": {"nearest_atoms_Å": {"Al": [1.63, 1.82], "Ga": [2.96, 3.01]}, "guest_off_its_site_Å": 1.25, "largest_move_of_a_host_atom_Å": 1.07, "the_cell's_moment_μB": 0, "highest_filled_orbital": {"eV": 0.79, "percent_on_the_guest": 2}, "lowest_empty_orbital": {"eV": 2.25, "percent_on_the_guest": 6}}}}}, "structure": {"host": {"relaxed_in": "r²SCAN", "relaxed_by": "our DFT code", "cell": {"a": 4.014, "c": 5.669}, "sites": [["Ga", "1a", 0, 0, 0], ["Al", "1c", 0.5, 0.5, 0.5], ["As", "2g", 0, 0.5, 0.2507]], "starting_structure": "an ordered model of a disordered alloy, made by putting other elements into a structure from the Materials Project or the Crystallography Open Database and relaxing it with the learned potential PET-OMat"}, "defect_in_r²SCAN": {"supercell_vectors_Å": [[-4.014, -8.028, -5.669], [4.014, -8.028, 5.669], [-8.028, 4.014, 5.669]], "the_16_nearest_atoms_from_the_guest_by_charge_Å": {"+2": [["Al", -1.8, -0.01, 0.59], ["Al", 1.81, -0.01, 0.58], ["As", 1.96, 2.04, 1.92], ["As", 1.96, -2.05, 1.91], ["As", -1.96, -2.04, 1.93], ["As", -1.98, 2.01, 1.95], ["Ga", 0.01, 2.41, -2.66], ["Ga", 0.0, -2.45, -2.68], ["As", -3.8, -0.02, -0.92], ["As", 3.82, -0.02, -0.9], ["Ga", 0.0, 2.03, 3.39], ["Ga", 0.0, -2.05, 3.39], ["As", 0.01, 4.03, -0.89], ["As", -0.05, -4.05, -0.9], ["Al", 2.01, -4.0, 0.44], ["Al", -2.0, 4.0, 0.54]], "0": [["Al", -1.81, -0.01, 0.28], ["Al", 1.82, 0.0, 0.27], ["Ga", 0.01, 1.51, -2.84], ["Ga", 0.0, -1.55, -2.83], ["As", 1.97, 2.07, 1.55], ["As", 2.0, -2.07, 1.53], ["As", -1.99, -2.06, 1.57], ["As", -2.0, 2.04, 1.58], ["Ga", 0.02, -2.04, 2.98], ["Ga", -0.01, 2.04, 3.0], ["As", 0.04, 3.75, -1.39], ["As", -3.8, -0.01, -1.28], ["As", 3.81, 0.0, -1.28], ["As", -0.02, -3.78, -1.38], ["As", 0.0, -0.01, 4.37], ["Al", -1.92, 3.98, 0.08]], "-2": [["Al", -1.55, 0.02, 0.46], ["Al", 1.75, 0.03, -0.53], ["Ga", 0.82, -1.81, -2.23], ["Ga", 0.83, 1.86, -2.24], ["As", -1.54, 2.1, 1.7], ["As", -1.59, -2.05, 1.72], ["As", 2.36, -1.88, 1.44], ["As", 2.36, 1.93, 1.44], ["As", -3.43, 0.01, -1.16], ["Ga", 0.51, -1.99, 3.04], ["Ga", 0.52, 2.06, 3.04], ["As", 0.47, -4.08, -1.17], ["Al", -1.54, -4.01, 0.24], ["Al", -1.47, 4.06, 0.22], ["As", 0.52, 4.13, -1.19], ["As", 4.29, 0.05, -1.19]]}}}, "notes": {"on all the methods": ["Charges from +2 to −4 were calculated, in a supercell of 48 atoms whose images lie 10.6 Å apart. There, at one mean-value k-point, away from Γ, VASP relaxed 117 defect structures with PBEsol, and then, with r²SCAN, the best at each charge that the defect held. A relaxation stops, often at its first step in the second functional, once it is predicted to gain under 4 meV more in the first or 8 meV in the second (16 after its first step), and that gain is counted. One that runs out of steps may have up to 50 meV left. The size correction (after Kumagai and Oba) uses a static permittivity of 11.8. Of the structures in PBEsol, 72 began from random distortions, at charges of +2, +1, 0, −1, −2 and −3. Where PBEsol left other forms near the best there, the lowest few were relaxed in r²SCAN too. Last, nine in PBEsol began from the best structure of a nearby charge. That stage, with its finds carried to nearby charges, lowered the first supercell's own state by 0.15 eV at −1 and 0.20 eV at −2. Since the first supercell's size can decide between close structures, three more of them, at charges of +2 and 0, were relaxed in r²SCAN in a larger one too. No clearly lower state came of that.", "Only the nearest neighbours are listed, so longer bonds may be left out.", "Every value leaves out spin–orbit coupling, which in r²SCAN narrows the host's gap by 0.10 eV (7%).", "The host was relaxed with its symmetry kept. On a coarser k-mesh that both codes took, VASP's gap with the supercell's PAW files differs from our DFT code's in HSE06 by −0.003 eV (−0.2%), and in DD-RSH-CAM by −0.003 eV (−0.2%).", "DD-RSH-CAM's share of exact exchange comes from the electronic permittivity in r²SCAN, and wasn't made self-consistent. Fitted to the screening in the random-phase approximation on r²SCAN's bands, its inverse range is 1.20 Å⁻¹.", "The search can still miss a lower structure. In 91 settled defects of a random sample, twelve further random starting structures at each charge that they held lowered the least energy at some Fermi level by over 0.1 eV in 11, in r²SCAN's first supercell. The median of those falls was 0.4 eV (17% of the gap), and the largest 1.9 eV. Counting unstable charges too, 27 of 424 states fell by over 0.1 eV. This record's values include no such further random structures.", "At a charge of −1 and −2, the stage with random starts replaced the search's earlier state, for a gain of under 0.5 eV. That earlier state didn't go on to any larger supercell or hybrid, where it could be the lower. ", "To scale any error here, 0.1 eV is 5.4% of this crystal's gap in HSE06. The tests and other runs of ours that the methods' notes cite mostly used earlier builds of the programs."], "on r²SCAN": ["Aligned by the mean electrostatic potential, HSE06's valence-band top lies 0.20 eV below r²SCAN's, and its conduction-band bottom 0.19 eV above r²SCAN's, whose gap is 1.45 eV with the supercell's settings. Unless it is said below, a deep level stays put while those edges move, so its depth changes by that edge's shift.", "With r²SCAN, VASP also relaxed the states that are stable or nearly so in a larger supercell, of 96 atoms whose images lie 13.9 Å apart, and corrected them likewise. That changed their energies by +0.08 eV at +2, +0.12 eV at +1, +0.13 eV at 0, +0.03 eV at −1 and −0.13 eV at −2. In that cell they and the perfect crystal were last relaxed with four k-points in place of one, which by itself changed their energies by up to 0.06 eV. The results include those changes, while the structures and the relaxation that follows a capture are the first cell's. Any other charge takes the change of the nearest one that was repeated. Counting from the valence-band top, the first cell alone gave (+2/0) at 0.64 eV; (0/−1) at 1.45 eV; (−1/−2) at 1.45 eV. A still larger cell might move (0/−2) and the formation energy by up to as much again, either way.", "The level (+2/0) takes more than one electron at once (negative U), and there the charge +1 lies 0.12 eV higher. The level (0/−2) takes more than one electron at once, but there the charge −1 lies 0.03 eV higher, so near that a negative U isn't shown.", "At a charge of +2, it has 2 Al at 1.90 Å, where As had 2 Al at 2.45 Å and 2 Ga at 2.46 Å (of which 2 Ga are now 3.59 to 3.63 Å away), and lies 0.9 Å off the site. At a charge of 0, it has 2 Al at 1.83 Å, where As had 2 Al at 2.45 Å and 2 Ga at 2.46 Å (of which 2 Ga are now 3.22 Å away), and lies 1.3 Å off the site. At a charge of −2, it has 2 Al at 1.62 to 1.83 Å, where As had 2 Al at 2.45 Å and 2 Ga at 2.46 Å (of which 2 Ga are now 2.99 to 3.02 Å away), and lies 1.3 Å off the site, and one Al atom has moved 1.1 Å towards the defect's site.", "These energies put the crystal 4 meV per atom above its competing phases of other formulas, which is within the functional's error, so it is taken as level with them, which narrows the chemical potentials' range or fixes them.", "At a charge of +2 the defect can capture an electron from the conduction-band bottom, which frees 1.06 eV. The atoms then move, by 4.7 amu^½ Å in mass-weighted distance, and give 0.39 eV to phonons, so the emission peaks at 0.67 eV. Of that relaxation, 0.03 eV is the correction for the cell's size, mostly for the ions' polarisation beyond it. The motion and its forces are only those within the cell. By the forces that set off that motion, the phonons' mean energy is 29 meV, and so the Huang–Rhys factor is 14. That makes the band 0.25 eV wide at half its height in the cold, and 0.35 eV at 300 K. The two states' parabolas cross 0.29 eV up, which is the classical barrier to capture without light. Any error in HSE06's gap passes into these energies. This capture is at the level (+2/+1), 0.78 eV above the valence-band top and 1.06 eV below the conduction-band bottom. That isn't among the levels above, since the state at a charge of +1 misses being stable by 0.12 eV where it comes nearest. In that state, with one unpaired electron and 56% of the atoms' spin on two Ga, it has 2 Al at 1.85 Å, where As had 2 Al at 2.45 Å and 2 Ga at 2.46 Å (of which 2 Ga are now 3.44 Å away), and lies 1.1 Å off the site. Stiff modes rule the phonons' mean energy, so the Huang–Rhys factor is a lower bound. In our tests of an earlier version of this method in GaN, emission peaks were 0.15 to 0.9 eV too low, or 4 to 26% of its gap.", "With the Fermi level at the valence-band top, the formation energy is 10.59 eV at a charge of −4. By these runs that charge is never stable, and in a larger cell the defect may not keep it.", "H₂ is taken as no richer than at 1000 K and 1 bar, and all else is at 0 K.", "The size correction reaches 1.8 eV in the first supercell, so the energy at a charge of −3 is less sure.", "The chemical potentials rest on energies at 0 K in r²SCAN, by our DFT code, of the elements, the host and any competing phases, each relaxed within its symmetry and searched for lower magnetic states in small cells. Those phases were picked from lists of known and predicted crystals by earlier calculations and learned potentials' estimates, so one may have been missed. Unmeasured cells that seem to be only the host with a little of the guest weren't counted."], "on HSE06": ["Our DFT code then relaxed the perfect cell and seven of the defect's structures in HSE06, on the same lattice. The perfect cell's atoms hardly moved. The valence-band top and the gap of 1.85 eV are HSE06's by our DFT code for the crystal's own cell, whose atoms were relaxed likewise, but on a k-mesh and with its symmetry kept. That hardly changed the gap.", "At each structure's end our DFT code searched for a lower electronic state, with the net spin free. The atoms were held in that search, so it can miss a state that is lower only once they have moved. For the states that count it found none more than 0.03 eV lower.", "With r²SCAN, VASP also relaxed the states that are stable or nearly so in a larger supercell, of 96 atoms whose images lie 13.9 Å apart, and corrected them likewise. That changed their energies by +0.08 eV at +2, +0.12 eV at +1, +0.13 eV at 0, +0.03 eV at −1 and −0.13 eV at −2. In that cell they and the perfect crystal were last relaxed with four k-points in place of one, which by itself changed their energies by up to 0.06 eV. HSE06 wasn't run in that cell, and its energies at those charges are given the same changes. A still larger cell might move a level by up to as much again, either way. Any other charge takes the change of the nearest one that was repeated.", "As the Fermi level rises through the gap, the defect's charge goes from +2 to 0, then −2. (+2/0) lies 0.71 eV above the valence-band top and 1.13 eV below the conduction-band bottom. It takes more than one electron at once (negative U), and there the charge +1 lies 0.18 eV higher. (0/−2) lies 1.35 eV above the valence-band top and 0.50 eV below the conduction-band bottom. It takes more than one electron at once, but there the charge −1 lies 0.07 eV higher, so near that a negative U isn't shown.", "Counting from the valence-band top, the study from r²SCAN's energies, in the same gap, has (+2/0) at 0.67 eV; (0/−2) at 1.32 eV.", "At a charge of +2, it has 2 Al at 1.91 Å, where As had 2 Al at 2.45 Å and 2 Ga at 2.46 Å (of which 2 Ga are now 3.63 to 3.66 Å away), and lies 0.9 Å off the site. At a charge of 0, it has 2 Al at 1.82 Å, where As had 2 Al at 2.45 Å and 2 Ga at 2.46 Å (of which 2 Ga are now 3.20 Å away), and lies 1.3 Å off the site. At a charge of −2, it has 2 Al at 1.64 to 1.82 Å, where As had 2 Al at 2.45 Å and 2 Ga at 2.46 Å (of which 2 Ga are now 2.97 to 3.02 Å away), and lies 1.3 Å off the site, and one Al atom has moved 1.1 Å towards the defect's site.", "The defect's own relaxation in HSE06 gained 0.01 eV at +2, 0.00 eV at +1, 0.01 eV at 0, 0.01 eV at −1, 0.01 eV at −2, 0.01 eV at −3 and 0.01 eV at −4.", "The following capture's numbers are only for information, and aren't settled, since one of its two states isn't counted as stable. At a charge of +2 the defect can capture an electron from the conduction-band bottom, which frees 0.95 eV. The atoms then move, by 4.9 amu^½ Å in mass-weighted distance, and give 0.39 eV to phonons, so the emission peaks at 0.56 eV. Of that relaxation, 0.03 eV is the correction for the cell's size, mostly for the ions' polarisation beyond it. The motion and its forces are only those within the cell. By the forces that set off that motion, the phonons' mean energy is 28 meV, and so the Huang–Rhys factor is 14. That makes the band 0.25 eV wide at half its height in the cold, and 0.35 eV at 300 K. The two states' parabolas cross 0.20 eV up, which is the classical barrier to capture without light. Any error in HSE06's gap passes into these energies. This capture is at the level (+2/+1), 0.90 eV above the valence-band top and 0.95 eV below the conduction-band bottom. That isn't among the levels above, since the state at a charge of +1 misses being stable by 0.18 eV where it comes nearest. In that state, with one unpaired electron and 48% of the atoms' spin on two Ga, it has 2 Al at 1.85 Å, where As had 2 Al at 2.45 Å and 2 Ga at 2.46 Å (of which 2 Ga are now 3.44 Å away), and lies 1.1 Å off the site."], "on DD-RSH-CAM": ["Our DFT code then relaxed the perfect cell and seven of the defect's structures in DD-RSH-CAM, on the same lattice. The perfect cell's atoms moved by up to 0.01 Å, which gained 0.01 eV, and the defect's structures were given the same moves beforehand. The valence-band top and the gap of 2.01 eV are DD-RSH-CAM's by our DFT code for the crystal's own cell, whose atoms were relaxed likewise, but on a k-mesh and with its symmetry kept. That narrowed the gap by 0.01 eV. DD-RSH-CAM's share of exact exchange falls from 100% at short range to 10% at long range, which is the inverse of the crystal's electronic permittivity, and is half way between at 0.4 Å.", "At each structure's end our DFT code searched for a lower electronic state, with the net spin free. The atoms were held in that search, so it can miss a state that is lower only once they have moved. For the states that count it found none more than 0.03 eV lower.", "With r²SCAN, VASP also relaxed the states that are stable or nearly so in a larger supercell, of 96 atoms whose images lie 13.9 Å apart, and corrected them likewise. That changed their energies by +0.08 eV at +2, +0.12 eV at +1, +0.13 eV at 0, +0.03 eV at −1 and −0.13 eV at −2. In that cell they and the perfect crystal were last relaxed with four k-points in place of one, which by itself changed their energies by up to 0.06 eV. DD-RSH-CAM wasn't run in that cell, and its energies at those charges are given the same changes. A still larger cell might move a level by up to as much again, either way. Any other charge takes the change of the nearest one that was repeated.", "As the Fermi level rises through the gap, the defect's charge goes from +2 to 0, then −2. (+2/0) lies 0.70 eV above the valence-band top and 1.31 eV below the conduction-band bottom. It takes more than one electron at once (negative U), and there the charge +1 lies 0.19 eV higher. (0/−2) lies 1.44 eV above the valence-band top and 0.57 eV below the conduction-band bottom. It takes more than one electron at once, but there the charge −1 lies 0.05 eV higher, so near that a negative U isn't shown.", "Counting from the valence-band top, the study from r²SCAN's energies, in HSE06's gap of 1.8 eV, has (+2/0) at 0.67 eV; (0/−2) at 1.32 eV. That puts (+2/0) 1.18 eV and (0/−2) 0.53 eV below HSE06's conduction-band bottom.", "At a charge of +2, it has 2 Al at 1.89 Å, where As had 2 Al at 2.45 Å and 2 Ga at 2.46 Å (of which 2 Ga are now 3.60 to 3.63 Å away), and lies 0.9 Å off the site. At a charge of 0, it has 2 Al at 1.82 Å, where As had 2 Al at 2.45 Å and 2 Ga at 2.46 Å (of which 2 Ga are now 3.20 Å away), and lies 1.3 Å off the site. At a charge of −2, it has 2 Al at 1.63 to 1.82 Å, where As had 2 Al at 2.45 Å and 2 Ga at 2.46 Å (of which 2 Ga are now 2.96 to 3.01 Å away), and lies 1.3 Å off the site, and one Al atom has moved 1.1 Å towards the defect's site.", "At a charge of −4 it can rearrange, but the best such structure that was found misses being stable by 0.70 eV where it comes nearest: it has 2 Al at 1.72 Å, where As had 2 Al at 2.45 Å and 2 Ga at 2.46 Å (of which 2 Ga are now 2.94 Å away), and lies 1.7 Å off the site, and 2 Ga atoms have moved 0.8 Å towards the defect's site.", "The defect's own relaxation in DD-RSH-CAM gained 0.00 eV at +2, 0.01 eV at +1, 0.02 eV at 0, 0.01 eV at −1, 0.02 eV at −2, 0.02 eV at −3 and 0.02 eV at −4.", "The following capture's numbers are only for information, and aren't settled, since one of its two states isn't counted as stable. At a charge of +2 the defect can capture an electron from the conduction-band bottom, which frees 1.12 eV. The atoms then move, by 5.2 amu^½ Å in mass-weighted distance, and give 0.38 eV to phonons, so the emission peaks at 0.74 eV. Of that relaxation, 0.02 eV is the correction for the cell's size, mostly for the ions' polarisation beyond it. The motion and its forces are only those within the cell. By the forces that set off that motion, the phonons' mean energy is 27 meV, and so the Huang–Rhys factor is 14. That makes the band 0.24 eV wide at half its height in the cold, and 0.35 eV at 300 K. The two states' parabolas cross 0.36 eV up, which is the classical barrier to capture without light. Any error in DD-RSH-CAM's gap passes into these energies. This capture is at the level (+2/+1), 0.89 eV above the valence-band top and 1.12 eV below the conduction-band bottom. That isn't among the levels above, since the state at a charge of +1 misses being stable by 0.19 eV where it comes nearest. In that state, with one unpaired electron and 47% of the atoms' spin on two Ga, it has 2 Al at 1.83 Å, where As had 2 Al at 2.45 Å and 2 Ga at 2.46 Å (of which 2 Ga are now 3.40 Å away), and lies 1.1 Å off the site."]}, "run_times": ["HSE06 single point, with a search for lower states, in our DFT code, 2 runs (48 atoms): 305 to 318 s each on 8 vCPUs (AMD EPYC).", "HSE06 relaxation, with a search for lower states, in our DFT code, 8 runs (48 atoms): 175 to 1,254 s each on 8 vCPUs (AMD EPYC, Intel Xeon).", "HSE06 band edges of the host in our DFT code, 2 runs (4 atoms): 15 to 25 s each on 16 vCPUs (Intel Xeon).", "HSE06 relaxation of the host's own cell in our DFT code (4 atoms): 9 s on 8 vCPUs (AMD EPYC).", "DD-RSH-CAM single point, with a search for lower states, in our DFT code, 2 runs (48 atoms): 316 to 412 s each on 8 vCPUs (AMD EPYC).", "DD-RSH-CAM relaxation, with a search for lower states, in our DFT code, 8 runs (48 atoms): 220 to 1,439 s each on 8 vCPUs (AMD EPYC, Intel Xeon).", "DD-RSH-CAM band edges of the host in our DFT code, 2 runs (4 atoms): 16 to 31 s each on 16 vCPUs (AMD EPYC, Intel Xeon).", "DD-RSH-CAM relaxation of the host's own cell in our DFT code (4 atoms): 11 s on 8 vCPUs (AMD EPYC).", "HSE06 single point of a reference in our DFT code, 2 runs (2 atoms): 5 to 65 s each on 8 vCPUs (AMD EPYC).", "r²SCAN single point, with a search for lower states, in our DFT code, 4 runs (48 atoms): 42 to 99 s each on 8 vCPUs (AMD EPYC).", "r²SCAN single point of a reference in our DFT code, 2 runs (2 atoms): 4 to 7 s each on 8 vCPUs (AMD EPYC).", "G₀W₀ of the host in our DFT code (4 atoms): 9 s on 16 vCPUs (AMD EPYC).", "G₀W₀ of a doped supercell in our DFT code, 3 runs (48 atoms): 111 to 150 s each on 16 vCPUs (Intel Xeon)."]}